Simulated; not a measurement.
{"material": "amorphous SiO₂/largely crystalline HfO₂ with an oxide layer of 50% Ge and 50% La, at 3.6×10¹⁴ cations/cm²", "family": "thinner and thicker dipole layers between amorphous silica and largely crystalline hafnia", "design": {"dopant": "La", "codopant": "Ge", "share": 50, "cations": 4}, "added_cations_1e14_per_cm2": {"Ge": 1.81, "La": 1.81}, "method": "Learned potentials made this structure. NEP89 quenched the two films, and PET-MAD relaxed them, and then, with every mass set to 25 u, melted the middle of the stack at 5000 K, held it at 3200 K for 4.5 ps, cooled it to 1400 K in 9 ps and then to 100 K, and relaxed it. r²SCAN at 500 eV (PAW, Γ point, dipole correction) then relaxed it for up to 12 steps, towards 0.12 eV/Å. Atoms tagged 0 stayed where the potentials put them, and those tagged 2 moved as one body. The undoped stacks' and crystalline oxides' values were calculated beforehand in the DFT code, with the same PAW files. A threshold shift is the vacuum step of a blank, which is the same stack with a layer of HfO₂, less this stack's. The blank's layer has as many cations as this one. What HSE06 adds to the blank is taken from a blank with eight. No cell was tested for whether bonds still join the silica to the hafnia.", "check_against_measurements": "At this dose the method failed its check. With La, Al and Y, mean shifts from the blank were 0.165 V off, where predicting no shift gives 0.166, though the three came out in the measured order. From the stack with no layer, which wasn't the check's zero, they were 0.05 V off. The measured values were interpolated or scaled from other doses, and the other elements and quantities are unchecked at this one. No measured shift was compared for Ge. Measured with La alone, in other stacks: −55 mV for each 10¹⁴/cm² (Suarez-Segovia et al., IEEE Electron Device Letters), and −0.35 V from a cap of unknown dose (Sato et al., VLSI Symposium 2008).", "limits": "There is no silicon channel, gate metal or fixed charge, and the layer was put at the interface by hand. The potentials have no explicit long-range electrostatics. PET-MAD's energies favour large dipoles more than r²SCAN's do, so it probably exaggerates differences between layers. The slab's free faces can set its gap. The melt's height is fixed by an assumed volume for each oxide, which the added thickness mostly repeats.", "note": "This is one small glass. Its step scatters from glass to glass by 0.6 to 1.2 V, depending on the layer, so only the mean of many is a prediction. A state's shares are as the DFT code divides it among the atoms, and another division would give other shares.", "zero_of_the_shifts": "The blank only adds HfO₂ to HfO₂, which should shift nothing, yet its vacuum step lies 0.21 ± 0.05 V from that of the stack with no layer, for an unknown cause. So the zero of these shifts is unsure by about that much, and those from the blank were mostly more negative than the measured ones.", "threshold_shift_of_all_cells_V": {"mean": -0.225, "standard_error": 0.069, "cells": 127, "mean_from_the_stack_with_no_layer": -0.007}, "r2SCAN": {"vacuum_step_hafnia_less_silica_eV": -0.244, "slab_gap_eV": 3.497, "highest_filled_state_shares": {"O": 0.95, "Si": 0.0, "Hf": 0.05, "Ge": 0.0, "La": 0.0}, "lowest_empty_state_shares": {"O": 0.56, "Si": 0.06, "Hf": 0.06, "Ge": 0.25, "La": 0.08}, "threshold_shift_V": -1.369, "largest_force_left_eV_per_angstrom": 0.098, "dopants": {"Ge": {"effective_coordination_number": 3.96, "oxygen_bond_angstrom": 1.748, "share_of_its_oxygens_on_Si": 0.57, "share_of_its_oxygens_on_Hf": 0.29}, "La": {"effective_coordination_number": 4.51, "oxygen_bond_angstrom": 2.364, "share_of_its_oxygens_on_Si": 0.55, "share_of_its_oxygens_on_Hf": 0.64}}, "Si_O_Si_bridges": 43, "oxygens_on_one_Si": 10, "O_O_bonds": 0}, "structure_from_the_learned_potentials": {"cell_angstrom": [10.5, 10.5, 28.0], "elements": "O O O O O O Si O O O O Si O Si O O O O O O Si Si O O O Si O O Si Si O O Si O O O Si Si O O O Si O Si O Si O O O O O Si Si Si O O Si Si O Si O Si O Si O O O Si O O O Si O Hf Hf O O Hf O Hf Hf O O Hf O O Hf O O O O O Hf Hf Hf O O O O O O Hf O Hf O O O Hf O Hf O Hf Hf Hf O O Hf O O O O O O Hf O O O O O O O O Hf O O O Hf Hf O O Hf Hf O O Ge O O O O Ge O O La O La", "tags": "01110010100100101010101110010100001011001011010001100111001001001101110112221122112222222111111122212222122211122111112121111222112112212122211111111111111", "positions_angstrom": [[5.513, 0.102, 5.582], [9.484, 0.514, 9.652], [10.079, 5.836, 12.092], [5.886, 6.908, 10.66], [1.048, 9.253, 6.345], [4.401, 6.578, 8.47], [4.322, 3.583, 9.708], [0.268, 1.223, 5.54], [5.418, 4.293, 15.244], [9.171, 1.807, 7.526], [7.974, 6.078, 5.412], [5.531, 3.768, 13.757], [6.774, 4.021, 6.391], [9.333, 6.546, 8.154], [9.293, 6.066, 14.615], [2.059, 8.61, 8.659], [0.561, 0.045, 13.065], [5.366, 3.629, 8.472], [9.495, 6.601, 9.756], [2.837, 3.448, 9.032], [5.051, 7.686, 9.454], [8.251, 4.642, 6.191], [4.323, 4.893, 10.692], [6.936, 7.342, 14.029], [6.092, 4.878, 12.599], [6.03, 10.327, 8.596], [4.247, 4.987, 6.428], [6.727, 0.136, 10.028], [10.263, 1.562, 8.679], [2.293, 8.626, 10.216], [8.074, 7.434, 7.599], [4.642, 2.486, 6.173], [9.298, 1.867, 5.906], [9.106, 3.44, 5.469], [3.053, 0.937, 12.725], [2.879, 0.58, 6.08], [8.189, 0.626, 10.636], [0.28, 6.318, 10.717], [4.71, 0.629, 8.055], [7.489, 8.835, 5.485], [4.109, 3.246, 13.211], [4.408, 0.924, 6.465], [1.288, 7.555, 10.925], [3.414, 2.363, 12.056], [7.22, 0.104, 7.542], [5.108, 5.899, 11.716], [5.75, 8.758, 8.358], [9.016, 5.047, 7.58], [2.831, 7.26, 6.524], [2.025, 3.028, 11.497], [1.926, 10.05, 10.863], [1.318, 0.357, 6.461], [1.547, 7.996, 7.251], [1.573, 3.591, 10.037], [4.175, 6.634, 12.819], [1.179, 5.142, 10.107], [7.268, 7.373, 6.166], [4.265, 6.544, 6.848], [8.074, 2.158, 11.087], [5.257, 3.793, 6.86], [1.049, 0.831, 7.998], [9.487, 10.071, 13.22], [5.643, 7.14, 6.206], [7.098, 10.354, 5.93], [4.44, 2.329, 10.766], [3.888, 8.384, 10.364], [0.276, 7.023, 7.534], [2.029, 10.219, 12.472], [8.589, 10.148, 11.885], [0.244, 2.845, 9.52], [8.124, 0.929, 5.268], [8.419, 7.461, 14.562], [0.444, 2.385, 17.527], [0.404, 2.024, 22.301], [0.405, 7.279, 22.299], [5.657, 3.177, 22.723], [6.162, 10.351, 14.68], [5.512, 3.793, 17.172], [9.159, 8.428, 22.724], [9.156, 9.864, 21.195], [2.1, 3.622, 17.212], [8.076, 0.023, 16.761], [2.15, 8.426, 22.725], [7.404, 7.28, 22.304], [7.404, 0.775, 20.715], [3.904, 0.774, 20.712], [2.155, 4.613, 21.202], [5.655, 8.428, 22.732], [9.155, 5.986, 22.673], [2.448, 7.427, 18.453], [5.603, 4.751, 19.057], [2.118, 4.875, 19.072], [7.289, 1.257, 15.276], [2.184, 8.985, 17.118], [7.516, 0.788, 18.59], [0.495, 7.773, 17.054], [7.408, 3.501, 20.908], [3.905, 6.026, 20.717], [0.408, 6.017, 20.72], [6.747, 2.679, 13.77], [0.406, 3.492, 20.91], [3.904, 7.277, 22.304], [5.652, 0.737, 22.669], [2.154, 9.862, 21.194], [3.923, 10.001, 16.865], [0.405, 8.741, 20.901], [2.158, 5.984, 22.674], [5.656, 4.617, 21.198], [6.295, 1.93, 17.02], [3.955, 0.628, 18.512], [1.745, 6.047, 13.966], [5.654, 9.865, 21.2], [9.159, 4.615, 21.201], [7.411, 6.194, 18.62], [9.035, 7.391, 18.564], [8.954, 2.638, 15.828], [0.235, 1.62, 15.635], [7.414, 4.749, 17.202], [2.153, 3.174, 22.73], [9.012, 9.988, 19.047], [3.905, 3.5, 20.913], [8.195, 7.953, 16.117], [0.445, 4.955, 17.068], [3.957, 6.161, 18.636], [2.295, 10.068, 18.886], [9.154, 0.734, 22.668], [3.906, 8.748, 20.915], [0.404, 0.768, 20.716], [9.077, 0.732, 14.276], [9.249, 5.004, 19.107], [7.404, 6.027, 20.72], [5.694, 7.167, 18.052], [9.423, 9.031, 17.315], [9.155, 3.176, 22.728], [5.653, 5.986, 22.672], [5.716, 10.334, 19.041], [7.405, 2.031, 22.297], [0.462, 6.316, 18.548], [7.404, 8.748, 20.913], [2.154, 0.732, 22.666], [3.904, 2.027, 22.298], [9.262, 3.66, 17.533], [3.755, 2.52, 17.879], [3.75, 4.971, 17.052], [2.928, 7.319, 13.866], [10.399, 3.705, 13.692], [9.406, 8.575, 13.826], [2.546, 8.843, 13.114], [0.583, 10.237, 16.419], [0.17, 5.401, 13.759], [3.307, 7.803, 15.488], [1.889, 2.656, 15.474], [5.712, 8.487, 15.745], [8.439, 2.446, 18.772], [8.436, 3.754, 12.458]]}, "structure_after_r2SCAN": {"cell_angstrom": [10.5, 10.5, 28.0], "elements": "O O O O O O Si O O O O Si O Si O O O O O O Si Si O O O Si O O Si Si O O Si O O O Si Si O O O Si O Si O Si O O O O O Si Si Si O O Si Si O Si O Si O Si O O O Si O O O Si O Hf Hf O O Hf O Hf Hf O O Hf O O Hf O O O O O Hf Hf Hf O O O O O O Hf O Hf O O O Hf O Hf O Hf Hf Hf O O Hf O O O O O O Hf O O O O O O O O Hf O O O Hf Hf O O Hf Hf O O Ge O O O O Ge O O La O La", "tags": "01110010100100101010101110010100001011001011010001100111001001001101110112221122112222222111111122212222122211122111112121111222112112212122211111111111111", "positions_angstrom": [[5.513, 0.102, 5.582], [9.478, 0.526, 9.66], [10.15, 5.895, 12.117], [5.876, 6.993, 10.628], [1.048, 9.253, 6.345], [4.401, 6.578, 8.47], [4.318, 3.623, 9.706], [0.268, 1.223, 5.54], [5.409, 4.622, 15.121], [9.171, 1.807, 7.526], [7.974, 6.078, 5.412], [5.523, 4.011, 13.676], [6.774, 4.021, 6.391], [9.333, 6.546, 8.154], [9.238, 6.35, 14.567], [2.059, 8.61, 8.659], [0.527, 0.164, 12.995], [5.366, 3.629, 8.472], [9.493, 6.614, 9.757], [2.837, 3.448, 9.032], [5.02, 7.725, 9.435], [8.251, 4.642, 6.191], [4.312, 4.959, 10.652], [6.895, 7.721, 14.115], [6.116, 5.068, 12.52], [6.03, 10.327, 8.596], [4.247, 4.987, 6.428], [6.732, 0.153, 10.02], [10.263, 1.562, 8.679], [2.282, 8.695, 10.217], [8.074, 7.434, 7.599], [4.642, 2.486, 6.173], [9.298, 1.867, 5.906], [9.106, 3.44, 5.469], [3.025, 1.04, 12.725], [2.879, 0.58, 6.08], [8.178, 0.664, 10.647], [0.295, 6.362, 10.711], [4.71, 0.629, 8.055], [7.489, 8.835, 5.485], [4.123, 3.39, 13.171], [4.408, 0.924, 6.465], [1.28, 7.612, 10.91], [3.42, 2.459, 12.066], [7.22, 0.104, 7.542], [5.07, 6.006, 11.664], [5.75, 8.758, 8.358], [9.016, 5.047, 7.58], [2.831, 7.26, 6.524], [2.018, 3.107, 11.497], [1.914, 10.149, 10.804], [1.318, 0.357, 6.461], [1.547, 7.996, 7.251], [1.57, 3.626, 10.021], [4.081, 6.696, 12.747], [1.166, 5.178, 10.067], [7.268, 7.373, 6.166], [4.265, 6.544, 6.848], [8.076, 2.216, 11.042], [5.257, 3.793, 6.86], [1.049, 0.831, 7.998], [9.442, 10.346, 13.279], [5.643, 7.14, 6.206], [7.098, 10.354, 5.93], [4.444, 2.388, 10.776], [3.877, 8.447, 10.343], [0.276, 7.023, 7.534], [1.992, 10.336, 12.417], [8.558, 10.222, 11.931], [0.254, 2.853, 9.507], [8.124, 0.929, 5.268], [8.352, 7.728, 14.713], [0.502, 2.999, 17.368], [0.472, 2.662, 22.134], [0.473, 7.917, 22.132], [5.725, 3.816, 22.555], [6.129, 10.83, 14.512], [5.568, 4.32, 17.076], [9.227, 9.067, 22.556], [9.224, 10.502, 21.028], [2.182, 4.224, 17.058], [7.883, 0.278, 16.638], [2.218, 9.065, 22.558], [7.472, 7.919, 22.137], [7.472, 1.413, 20.547], [3.972, 1.413, 20.545], [2.223, 5.252, 21.035], [5.723, 9.067, 22.564], [9.223, 6.625, 22.505], [2.498, 8.028, 18.302], [5.678, 5.371, 18.893], [2.184, 5.483, 18.902], [7.29, 1.643, 15.221], [2.174, 9.603, 17.022], [7.569, 1.345, 18.458], [0.527, 8.332, 16.899], [7.476, 4.139, 20.74], [3.973, 6.664, 20.55], [0.476, 6.656, 20.552], [6.755, 2.962, 13.69], [0.474, 4.13, 20.743], [3.972, 7.915, 22.136], [5.72, 1.375, 22.502], [2.222, 10.5, 21.027], [3.912, 10.574, 16.7], [0.473, 9.38, 20.734], [2.226, 6.623, 22.506], [5.724, 5.256, 21.031], [6.314, 2.412, 16.933], [4.026, 1.215, 18.35], [1.717, 6.33, 14.127], [5.722, 10.504, 21.033], [9.227, 5.254, 21.034], [7.514, 6.834, 18.382], [9.18, 8.029, 18.606], [8.918, 3.031, 15.777], [0.307, 2.218, 15.51], [7.455, 5.296, 17.037], [2.221, 3.812, 22.563], [9.128, 10.633, 18.853], [3.973, 4.138, 20.746], [8.137, 8.062, 16.328], [0.507, 5.533, 16.884], [4.024, 6.765, 18.482], [2.34, 10.69, 18.736], [9.222, 1.372, 22.5], [3.974, 9.387, 20.747], [0.472, 1.406, 20.549], [9.07, 1.201, 14.103], [9.304, 5.602, 18.908], [7.472, 6.666, 20.552], [5.735, 7.799, 17.967], [9.416, 9.517, 17.21], [9.223, 3.815, 22.56], [5.721, 6.625, 22.505], [5.764, 10.906, 18.894], [7.473, 2.669, 22.13], [0.539, 6.888, 18.4], [7.472, 9.387, 20.746], [2.222, 1.37, 22.499], [3.972, 2.665, 22.131], [9.293, 4.222, 17.382], [3.819, 3.114, 17.78], [3.847, 5.547, 16.903], [2.98, 7.514, 13.874], [10.465, 3.93, 13.848], [9.307, 8.995, 14.177], [2.508, 8.936, 12.99], [0.566, 10.814, 16.289], [0.171, 5.653, 13.843], [3.418, 8.19, 15.402], [2.038, 3.158, 15.392], [5.703, 9.043, 15.717], [8.468, 3.022, 18.617], [8.531, 3.762, 12.463]]}, "run_times": ["melt and quench of 2 cells with the learned potential PET-MAD, 64 runs (155 atoms): 2,180 to 5,433 s each on 4 vCPUs (AMD EPYC, Intel Xeon).", "r²SCAN relaxation, 128 runs (155 atoms): 104 to 811 s each on 16 vCPUs (AMD EPYC, Intel Xeon).", "HSE06 single point, 4 runs (155 atoms): 494 to 588 s each on 16 vCPUs (AMD EPYC)."]}